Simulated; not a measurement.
{"formula": "InHfSbO6", "space_group": "P-31c", "property": "elastic stiffness", "method": {"name": "r²SCAN, from the stresses under strains of about 1% with the atoms relaxed, at 0 K", "program": "dft", "known_error": "In our tests of r²SCAN on semiconductors and insulators without moments, the bulk modulus was typically 6% from the measured one (167 crystals), and the shear modulus 4%, mostly too high (57)."}, "notes": ["The constants are the independent ones, in Voigt's notation, with x along a and y in the plane of a and b.", "The first three moduli are a polycrystal's, as Hill's means of Reuss's and Voigt's bounds, and they give the sound speeds and the Debye temperature. The hydrostatic bulk modulus is a single crystal's, in the limit of zero pressure. The minimum conductivity is Cahill's estimate of what vibrations alone would carry in the same solid fully disordered, at high temperature, and isn't the crystal's.", "An elastically stable crystal can still have unstable vibrations.", "The values leave out spin–orbit coupling.", "The remaining notes are on the crystal's structure and ground state.", "The gap in r²SCAN is typically 20 to 30% too narrow, by our tests."], "values": {"bulk_modulus_GPa": 170, "shear_modulus_GPa": 78.3, "young_modulus_GPa": 203, "poisson_ratio": 0.3, "elastically_stable": true, "elastic_constants_GPa": {"C11": 324, "C12": 151, "C13": 113, "C33": 193, "C44": 78.2, "C15": -2.7}, "density_g_per_cm3": 7.62, "hydrostatic_bulk_modulus_GPa": 162, "bulk_modulus_bounds_GPa": [162, 177], "shear_modulus_bounds_GPa": [77.1, 79.4], "universal_anisotropy_index": 0.25, "bulk_over_shear_modulus": 2.17, "young_moduli_along_x_y_z_GPa": [230, 230, 139], "linear_compressibilities_along_x_y_z_per_TPa": [1.2, 1.2, 3.77], "longitudinal_sound_speed_km_per_s": 6.0, "transverse_sound_speed_km_per_s": 3.21, "mean_sound_speed_km_per_s": 3.58, "debye_temperature_K": 461, "minimum_lattice_thermal_conductivity_W_per_m_K": 1.3}, "structure": {"cell": {"a": 5.314, "c": 9.111}, "sites": [["In", "2b", 0, 0, 0], ["Hf", "2c", "1/3", "2/3", 0.25], ["Sb", "2d", "2/3", "1/3", 0.25], ["O", "12i", 0.0134, 0.3552, 0.6325]], "relaxed_in": "r²SCAN", "starting_structure": "a calculated one from the Alexandria database"}, "ground_state": {"method": "r²SCAN", "program": "dft", "energy_above_hull_meV_per_atom": 107, "magnetic_order": "none"}, "run_times": {"this_property": ["r²SCAN relaxation in a fixed cell for the elastic constants, 4 runs (18 atoms, 144 k-points): from 20 s (6 steps) to 32 s (5 steps) on 16 vCPUs, summing to 1.7 min."]}}